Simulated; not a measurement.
{"formula": "W2O4(PO4)", "space_group": "P2_12_12_1", "property": "optical response and colour of a metal", "method": {"name": "r²SCAN+U (U = 3 eV on W)", "program": "dft", "known_error": "In our tests on 21 metals, its reflectance near 633 nm missed the measured one by 4 percentage points in the median, but by 19 to 28 in copper, TiN and AuAl₂, and in an earlier test by 38 in VN."}, "notes": ["The spectrum is that of independent particles, without local fields or spin–orbit coupling. The free electrons' damping isn't calculated, but taken as 0.1 eV. The transitions between bands are smeared by 0.1 eV, and their lifetimes, which would smooth peaks and dips, are left out.", "A reflectance is a flat surface's at normal incidence, and the colour is that of its mirror reflection in daylight. They and ε are means over polarisations. The film is free-standing and has that mean ε, and the sunlight is AM1.5G. The sphere is far smaller than the wavelength, and a value for a range is a mean over photon energy. The dip is the lowest clear local minimum from 390 to 750 nm, and its place is only rough.", "These are the figures of the magnetic order that is given, and can change much with that order. The plasma energy and colour can be far off if the moments are false.", "The lowest plasmon is taken as the first energy at which ε₁ rises through zero with an ε₂ under 2, or under 5 if that zero is sharp. The strongest peak of energy loss can lie far higher.", "The remaining notes are on the crystal's structure and ground state.", "The magnetic orders were compared without spin–orbit coupling, which is strong on W, and can change which is lowest.", "r²SCAN+U can choose the wrong magnetic order, or give one to a crystal that really has none.", "A U can give moments to a compound with one d electron that really has none, as it does the metal SrVO₃, and VO₂, whose ions really pair."], "caution": "The crystal's structure or ground state is in some doubt; see the notes after the results.", "values": {"unscreened_plasma_energy_of_free_electrons_eV": 2.48, "least_unscreened_plasma_energy_over_polarisations_eV": 0.19, "polarisation_of_plasmon_and_onset": "along a", "lowest_plasmon_eV": 1.5, "interband_onset_eV": null, "width_of_clear_window_above_plasmon_eV": 0.6, "reflectance_percent": {"450 nm": 7, "550 nm": 16, "633 nm": 14, "650 nm": 23}, "permittivity_at_633_nm": {"ε1": 2.8, "ε2": 2.4}, "dip_in_reflectance": {"wavelength_nm": 480, "reflectance_percent": 4}, "interband_ε2": {"0.5 eV": 0.64, "0.75 eV": 0.3, "1 eV": 0.36, "1.25 eV": 2.1, "1.5 eV": 3.2, "2 eV": 2.4, "3 eV": 0.36, "5 eV": 5.5}, "colour_CIELAB": {"L*": 46, "a*": -12, "b*": 22, "C*": 25}, "sunlight_absorbed_by_an_opaque_piece_percent": 70, "daylight_through_a_10_nm_film_percent": 74, "width_of_hyperbolic_range_eV": 1.14, "absorption_of_a_small_sphere_in_water_um2_per_um3": {"400 to 700 nm": 9.5, "700 to 1350 nm": 19}, "mean_interband_ε2_from_800_to_2500_nm": 1.2}, "structure": {"cell": {"a": 5.296, "b": 6.606, "c": 17.438}, "sites": [["W", "4a", 0.2423, 0.0884, 0.4556], ["W", "4a", 0.2442, 0.7467, 0.6274], ["P", "4a", 0.2333, 0.4497, 0.312], ["O", "4a", 0.0233, 0.5617, 0.5874], ["O", "4a", 0.0235, 0.0529, 0.1789], ["O", "4a", 0.018, 0.9011, 0.4025], ["O", "4a", 0.0351, 0.7311, 0.0047], ["O", "4a", 0.052, 0.408, 0.8341], ["O", "4a", 0.2332, 0.6093, 0.7281], ["O", "4a", 0.2424, 0.2589, 0.3615], ["O", "4a", 0.2458, 0.9088, 0.5412]], "relaxed_in": "r²SCAN+U (U = 3 eV on W)", "starting_structure": "a measured one from the Crystallography Open Database"}, "ground_state": {"method": "r²SCAN+U", "program": "dft", "energy_above_hull_meV_per_atom": 0, "magnetic_order": "ferromagnetic", "kind_of_order_is_decided_in_this_method": false}, "notes_on_the_results": {"notes": ["The free electrons' plasma energy is 2.48 eV (3.2 along a, 2.9 along b and 0.2 along c). The plasmon is given for light polarised along a, where the crystal conducts best. With the transitions between bands, the lowest plasmon lies at 1.50 eV, where that polarisation's ε₁ rises through zero and ε₂, with the free electrons' part, is 0.50. By axis, the lowest plasmons are: 1.50 eV along a, 1.07 eV along b and 2.54 eV along c.", "Up to 8 eV, the mean ε₂ of the transitions between bands has local peaks of 4.2 at 1.6 eV, 3.7 at 2.2 eV and 5.5 at 5.0 eV. For light polarised along a, the ε₂ of the transitions between bands is already over 1 at 0.3 eV, the lowest energy that is looked at, so no onset is given. But it falls under 1 higher up. Counting only energies below 5 eV, it stays there longest from 0.50 eV, and that stretch ends at 2.10 eV. It stays under 1 from the plasmon up to 2.10 eV, which is a clear window of 0.60 eV.", "At 633 nm, by axis, ε is 1.7 + 1.1i along a, 0.21 + 0.53i along b and 6.6 + 5.5i along c. Depending on the polarisation, it reflects 5% along a, 11% along b and 27% along c, a contrast of 22 points.", "Between 0.5 and 5 eV, a small sphere of it in water absorbs with its most prominent peak at 1.18 eV, where its cross-section for each volume is 57 μm² per μm³ and ε is −3.4 + 0.77i for the polarisation that absorbs most. The sphere's plasmon needs ε₁ near −3.5 and a small ε₂.", "From 0.3 eV, the lowest energy that is looked at, to 1.44 eV the crystal is hyperbolic: ε₁ is negative for one polarisation and positive for another, and in both larger in size than ε₂. The loss matters least at 0.78 eV, where ε is −14 + 2.4i along a, −8.6 + 2.2i along b and 7.2 + 0.10i along c. Its upper end is set by the negative ε₁, and just beyond it ε is −0.41 + 0.47i along a.", "The remaining notes are on the crystal's structure and ground state.", "The magnetic order is undecided, since the lowest states are too close to rank with confidence.", "The ground state's Fermi level lies about 1.1 eV above a gap of about 1.4 eV, with 4 electrons between them for every 44 atoms.", "The crystal comes out as a metal with its U, which suits insulators: a U favours moments, and an order of charges or orbitals that would open a gap can be missed."]}, "run_times": {"this_property": ["r²SCAN+U single point with independent-particle optics (44 atoms, 168 k-points, 228 empty bands, spin-polarised): 20 h on 16 vCPUs (AMD EPYC)."]}}